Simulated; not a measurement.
{"formula": "K3Gd(BH4)6", "space_group": "P2_1/c", "property": "band gap", "method": {"name": "HSE06, without phonons or spin–orbit coupling", "program": "dft"}, "notes": ["The least direct gap is taken within one spin.", "HSE06 with spin–orbit coupling isn't set up here for magnets.", "Coordinates of k are in the reciprocal axes of the conventional cell.", "The remaining notes are on the crystal's structure and ground state.", "r²SCAN can choose the wrong magnetic order, or give one to a crystal that really has none."], "caution": "The crystal's structure or ground state is in some doubt; see the notes after the results.", "structure": {"cell": {"a": 7.705, "b": 8.181, "c": 13.704, "beta": 123.99}, "sites": [["K", "2a", 0, 0, 0], ["K", "4e", 0.2493, -0.0754, 0.7627], ["Gd", "2d", 0.5, 0, 0.5], ["B", "4e", 0.1361, 0.6729, 0.9332], ["B", "4e", 0.2722, 0.2065, 0.9395], ["B", "4e", 0.4015, 0.5277, 0.7693], ["H", "4e", 0.0023, 0.7349, 0.8405], ["H", "4e", 0.0835, 0.2828, 0.3871], ["H", "4e", 0.1454, 0.5256, 0.9179], ["H", "4e", 0.2846, 0.5712, 0.7993], ["H", "4e", 0.1019, 0.688, 0.0089], ["H", "4e", 0.3065, 0.7361, 0.9672], ["H", "4e", 0.3309, 0.0654, 0.9596], ["H", "4e", 0.3536, 0.2236, 0.535], ["H", "4e", 0.328, 0.2294, 0.3801], ["H", "4e", 0.4324, 0.6416, 0.7241], ["H", "4e", 0.3267, 0.0902, 0.2056], ["H", "4e", 0.5706, 0.4852, 0.8573]], "relaxed_in": "r²SCAN", "starting_structure": "a calculated one from the Materials Project"}, "values": {"band_gap_eV": 6.25, "gap_type": "indirect, but nearly direct", "valence_top_at": "Γ", "conduction_bottom_at": "zone-boundary point k = (0.5, 0.5, −0.5)", "least_direct_gap_eV": 6.27, "least_direct_gap_at": "Γ", "band_gap_with_spin_orbit_eV": null}, "ground_state": {"method": "r²SCAN", "program": "dft", "energy_above_hull_meV_per_atom": 5, "band_gap_eV": 4.29, "magnetic_order": "ferromagnetic", "kind_of_order_is_decided_in_this_method": false}, "notes_on_the_results": {"notes": ["Both edges belong to the majority spin.", "The remaining notes are on the crystal's structure and ground state.", "The crystal's relaxation moved far from the starting structure.", "The magnetic order is undecided, since the lowest states are too close to rank with confidence. The spins lie 7.7 Å or more apart and hardly couple, so they would be paramagnetic at all but the lowest temperatures."], "on_the_method": {"known_error": "In our tests on 19 crystals other than halides to which it gave over 6 eV, HSE06 missed the measured gap, mostly an edge of absorption, by 0.65 eV on average, and was usually too narrow."}}, "run_times": {"this_property": ["HSE06 single point with band energies (68 atoms, 8 k-points, bands at 5 k-points, spin-polarised): 55 s on 32 vCPUs (AMD EPYC)."]}}